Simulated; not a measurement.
{"formula": "LaMgSi2", "space_group": "I4_1/amd", "property": "optical response and colour of a metal", "method": {"name": "r²SCAN", "program": "dft", "known_error": "In our tests on 21 metals, its reflectance near 633 nm missed the measured one by 4 percentage points in the median, but by 19 to 28 in copper, TiN and AuAl₂, and in an earlier test by 38 in VN."}, "notes": ["The spectrum is that of independent particles, without local fields or spin–orbit coupling. The free electrons' damping isn't calculated, but taken as 0.1 eV. The transitions between bands are smeared by 0.1 eV, and their lifetimes, which would smooth peaks and dips, are left out.", "A reflectance is a flat surface's at normal incidence, and the colour is that of its mirror reflection in daylight. They and ε are means over polarisations. The film is free-standing and has that mean ε, and the sunlight is AM1.5G. The sphere is far smaller than the wavelength, and a value for a range is a mean over photon energy. The dip is the lowest clear local minimum from 390 to 750 nm, and its place is only rough.", "r²SCAN misplaces the f levels of La, so the transitions from or to them are unreliable.", "The lowest plasmon is taken as the first energy at which ε₁ rises through zero with an ε₂ under 2, or under 5 if that zero is sharp. The strongest peak of energy loss can lie far higher. Over 8 eV ε₁ often grazes zero, so the plasmon can be many eV wide, and another zero could have counted. Its energy hasn't been tested against measurement."], "values": {"unscreened_plasma_energy_of_free_electrons_eV": 3.1, "least_unscreened_plasma_energy_over_polarisations_eV": 2.07, "polarisation_of_plasmon_and_onset": "across c", "lowest_plasmon_eV": 14.45, "interband_onset_eV": null, "reflectance_percent": {"450 nm": 50, "550 nm": 51, "633 nm": 51, "650 nm": 52}, "permittivity_at_633_nm": {"ε1": 3.5, "ε2": 21}, "dip_in_reflectance": {"wavelength_nm": 460, "reflectance_percent": 50}, "interband_ε2": {"0.5 eV": 40, "0.75 eV": 32, "1 eV": 28, "1.25 eV": 24, "1.5 eV": 21, "2 eV": 20, "3 eV": 16, "5 eV": 8.0}, "colour_CIELAB": {"L*": 77, "a*": 0, "b*": 0, "C*": 0}, "sunlight_absorbed_by_an_opaque_piece_percent": 46, "daylight_through_a_10_nm_film_percent": 23, "width_of_hyperbolic_range_eV": 0.0, "absorption_of_a_small_sphere_in_water_um2_per_um3": {"400 to 700 nm": 13, "700 to 1350 nm": 5.6}, "mean_interband_ε2_from_800_to_2500_nm": 28}, "structure": {"origin_choice": 2, "cell": {"a": 4.331, "c": 36.938}, "sites": [["La", "8e", 0, 0.25, 0.2982], ["Mg", "8e", 0, 0.25, 0.125], ["Si", "8e", 0, 0.25, 0.7641], ["Si", "8e", 0, 0.25, 0.8271]], "relaxed_in": "r²SCAN", "starting_structure": "a calculated one from the Materials Project"}, "ground_state": {"method": "r²SCAN", "program": "dft", "energy_above_hull_meV_per_atom": 0, "magnetic_order": "none"}, "notes_on_the_results": {"notes": ["The free electrons' plasma energy is 3.10 eV (3.5 across c and 2.1 along c). The plasmon is given for light polarised across c, where the crystal conducts best. That polarisation's ε₁ first rises through zero at 1.38 eV, but with an ε₂ of 17 that is too damped to count as a plasmon. The lowest zero that is sharp, or has little loss, is the plasmon at 14.45 eV.", "For light polarised across c, the ε₂ of the transitions between bands is already over 1 at 0.3 eV, the lowest energy that is looked at, so no onset is given. A clear window, in which it stays under 1 just above the plasmon, is looked for only where the plasmon lies under 5 eV.", "At 633 nm, depending on the polarisation, it reflects 49% across c and 56% along c, a contrast of 7 points.", "The absorption of a small sphere of it in water has no strong, clear peak between 0.5 and 5 eV, but rises to 67 μm² per μm³ by 5 eV. The sphere's plasmon needs ε₁ near −3.5 and a small ε₂.", "From 0.3 eV, the lowest energy that is looked at, to 1.38 eV, ε₁ is negative for one polarisation and positive for another, and that is the widest of several such stretches. But to count as hyperbolic it has to be larger in size than ε₂ in both, and no such range is 0.05 eV wide. Within that stretch it comes nearest at 0.52 eV, where ε is −39 + 45i across c and 22 + 45i along c."]}, "run_times": {"this_property": ["r²SCAN single point with independent-particle optics (16 atoms, 200 k-points, 146 empty bands): 19 min on 4 vCPUs (AMD EPYC)."]}}